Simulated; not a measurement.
{"formula": "AuIn2", "space_group": "P2_1/m", "property": "surface energy and work function", "of": {"face": "(0 0 1)", "terminations": ["half a plane of In, with Au at 0.25 Å beneath it as cut", "half a plane of In, with In at 1.52 Å beneath it as cut"]}, "method": {"name": "r²SCAN on a slab", "program": "dft", "known_error": "In our r²SCAN tests, work functions were 0.2 eV too low on average and up to 0.7 (37 faces of 16 crystals), and five elements' mean surface energies within 21% of measurement; compounds' are untested."}, "notes": ["The surface stress is rough: in our test on one face of a metal, it went from 0.8 to 1.9 N/m with the mesh and the thickness.", "The cut leaves half of one plane on each side, and a face that ends in a whole plane can have very different values.", "The cut breaks 22.3 In–In (3.33 to 3.61 Å) and 20.7 Au–In (2.74 to 3.20 Å) bonds per nm², for the two new faces together.", "The slab's two sides differ, so its energy and stress are their means, and any pair of numbers is in the order of the terminations.", "The slab is bare and stoichiometric. A learned potential (PET-OMat) chose its cut and starting positions, from which r²SCAN relaxed it, with its middle held. A reconstruction may have been missed, and no other thickness was tried.", "The values leave out spin–orbit coupling."], "structure": {"cell": {"a": 7.524, "b": 4.174, "c": 8.59, "beta": 90.62}, "sites": [["Au", "2e", 0.2532, 0.25, 0.3656], ["Au", "2e", 0.758, 0.25, 0.1319], ["In", "2e", 0.3669, 0.25, 0.0629], ["In", "2e", 0.4586, 0.25, 0.662], ["In", "2e", 0.8645, 0.25, 0.4382], ["In", "2e", 0.9577, 0.25, 0.8385]], "relaxed_in": "r²SCAN", "starting_structure": "a calculated one from the Materials Cloud three-dimensional crystals database, as copied in the data set Massive Atomic Diversity", "slab": {"atoms": 48, "thickness_A": 17.2, "surface_cell": {"a": 4.17, "b": 15.05, "gamma": 90.0}}}, "values": {"mean_surface_energy_J_per_m2": 0.62, "work_function_eV": [4.24, 4.11], "mean_tensile_surface_stress_averaged_over_directions_N_per_m": 0.7, "outer_atoms_move_out_from_slab_middle_A": [{"In": 0.07}, {"In": -0.3}]}, "ground_state": {"method": "r²SCAN", "program": "dft", "energy_above_hull_meV_per_atom": 114, "magnetic_order": "none"}, "notes_on_the_results": {"notes": ["Another cut of this face gives 0.55 J/m², as the mean of its two sides.", "The remaining notes are on the crystal's structure and ground state.", "The crystal lies 114 meV per atom above another structure of this formula, a measured one (COD 9009001) in space group Fm-3m."]}, "run_times": {"this_property": ["The learned potential PET-OMat, first guess at the structure, which DFT may not use (12 atoms): 7 s on 4 vCPUs (Intel Xeon).", "The learned potential PET-OMat, screening and relaxations of candidate slabs, 3 runs (at most 112 atoms): from 47 s (1 face) to 5.2 min (15 faces) on 16 vCPUs (Intel Xeon), summing to 6.9 min.", "r²SCAN relaxation in a fixed cell, 5 runs (cell with vacuum): from 50 s (24 atoms, 45 k-points, 5 steps) to 3.2 min (48 atoms, 27 k-points, 4 steps) on 16 vCPUs (Intel Xeon), summing to 9.1 min.", "r²SCAN single point, 9 runs: from 29 s (12 atoms, 832 k-points) to 3.2 min (48 atoms, 52 k-points, cell with vacuum) on 16 vCPUs (Intel Xeon), summing to 13 min.", "Together these used 7.7 vCPU-hours.", "These runs were for 5 cuts of its faces together."]}}